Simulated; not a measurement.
{"formula": "Rh3TeBr7", "space_group": "P3m1", "property": "electric field gradients and quadrupole couplings", "method": {"name": "r²SCAN+rVV10", "program": "dft", "known_error": "In our tests on 74 crystals, 83 quadrupole couplings of various elements lay typically 10% from the measured ones, and within 25% four times in five, though small ones can be far off."}, "notes": ["The gradients are for atoms at rest. Vzz is the tensor's principal value of largest size. A coupling is the size of eQVzz/h, for the isotope's tabulated quadrupole moment Q (Stone, IAEA, INDC(NDS)-0833, 2021). A site's number counts its element's sites in the structure's order.", "Spin–orbit coupling is left out, which can move the gradients at and beside Te. In our tests it moved some heavy elements' by next to nothing, and Bi's in Bi₂Se₃ by over half.", "The remaining notes are on the crystal's structure and ground state.", "In our tests on compounds of Rh, Ir, Pd, Pt or Au with oxygen or a halogen, the gap in r²SCAN+rVV10 was typically 30 to 50% narrower than HSE06's, which may itself be too wide."], "structure": {"cell": {"a": 7.408, "c": 5.971}, "sites": [["Rh", "3d", 0.1669, 0.8331, 0], ["Te", "1a", 0, 0, 0.2369], ["Br", "1b", "1/3", "2/3", 0.7377], ["Br", "3d", 0.4926, 0.5074, 0.226], ["Br", "3d", 0.8402, 0.1598, 0.7719]], "relaxed_in": "r²SCAN+rVV10", "starting_structure": "a calculated one, made by putting other elements into a structure from the Materials Project or the Crystallography Open Database and relaxing it with the learned potential PET-OMat"}, "values": {"sites": {"Rh": {"Vzz_1e21_V_per_m2": -1.77, "asymmetry": 0.25}, "Te": {"Vzz_1e21_V_per_m2": -14.7, "asymmetry": 0.0}, "Br1": {"Vzz_1e21_V_per_m2": 0.28, "asymmetry": 0.0, "Vzz_axis": "along c", "isotope": "79Br", "quadrupole_coupling_size_MHz": 2.07, "highest_NQR_line_MHz": 1.03}, "Br2": {"Vzz_1e21_V_per_m2": -46.3, "asymmetry": 0.38, "Vzz_axis": "at 90° to its shortest bond (to Rh)", "isotope": "79Br", "quadrupole_coupling_size_MHz": 345, "highest_NQR_line_MHz": 177}, "Br3": {"Vzz_1e21_V_per_m2": -43.4, "asymmetry": 0.09, "Vzz_axis": "at 89° to its shortest bond (to Rh)", "isotope": "79Br", "quadrupole_coupling_size_MHz": 324, "highest_NQR_line_MHz": 162}}}, "ground_state": {"method": "r²SCAN+rVV10", "program": "dft", "energy_above_hull_meV_per_atom": 11, "magnetic_order": "none"}, "notes_on_the_results": {"notes": ["By Löwdin's projections, Br1's p orbital along the axis of Vzz holds 1.77 electrons, and the two across it 1.77 each on average; Br2's p orbital along the axis of Vzz holds 1.98 electrons, and the two across it 1.62 each on average; Br3's p orbital along the axis of Vzz holds 1.97 electrons, and the two across it 1.63 each on average. These counts move charge from anions to cations, so they compare only between sites with like neighbours, and to about 0.03 electron. In our tests such counts followed large changes of a gradient, but not always those of about 10%."]}, "run_times": {"this_property": ["r²SCAN+rVV10 single point with electric field gradients (11 atoms, 175 k-points): 23 s on 4 vCPUs (Intel Xeon).", "r²SCAN+rVV10 single point (11 atoms, 175 k-points): 28 s on 4 vCPUs (Intel Xeon).", "Together these used 3.4 vCPU-minutes."]}}